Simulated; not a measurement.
{"formula": "BaTi10O20", "space_group": "P-1", "property": "surface energy and band edges", "of": {"face": "(0 1 -1)", "termination": "Ba, with 5 O at 0.42 Å beneath it as cut"}, "method": {"name": "r²SCAN+U (U = 1.4 eV on Ti) on a slab", "program": "dft"}, "notes": ["The cut isn't flat, but goes round some atoms.", "In the slab, the orbitals that have a U started from the crystal's own filling. The free atoms were slightly shaken. The outer ions' other fillings weren't searched, and one may lie lower.", "The slab is bare and stoichiometric. A learned potential (PET-OMat) chose its cut and starting positions, from which r²SCAN+U relaxed it.", "The remaining notes are on the crystal's structure and ground state.", "r²SCAN+U can choose the wrong magnetic order, or give one to a crystal that really has none.", "A U can give moments to a compound with one d electron that really has none, as it does the metal SrVO₃, and VO₂, whose ions really pair."], "caution": "Some of these results are doubtful; see the notes after them.", "values": {"surface_energy_J_per_m2": null, "ionisation_energy_eV": null, "electron_affinity_eV": null}, "structure": {"cell": {"a": 8.441, "b": 10.354, "c": 10.372, "alpha": 88.41, "beta": 68.31, "gamma": 67.2}, "sites": [["Ba", "2i", 0.0015, 0.3004, 0.2927], ["Ti", "2i", 0.1788, 0.2141, 0.6827], ["Ti", "2i", 0.1799, 0.8092, 0.2805], ["Ti", "2i", 0.18, 0.6044, 0.0819], ["Ti", "2i", 0.1893, 0.3984, 0.8898], ["Ti", "2i", 0.1898, 1.0009, 0.4856], ["Ti", "2i", 0.4757, 0.4508, 0.2647], ["Ti", "2i", 0.4762, 0.05, 0.8672], ["Ti", "2i", 0.4819, 0.8449, 0.6637], ["Ti", "2i", 0.4913, 0.6403, 0.457], ["Ti", "2i", 0.4927, 0.2476, 0.0659], ["O", "2i", 0.0407, 0.6123, 0.9684], ["O", "2i", 0.0453, 0.0088, 0.3675], ["O", "2i", 0.0422, 0.4077, 0.7626], ["O", "2i", 0.0465, 0.2023, 0.5625], ["O", "2i", 0.0431, 0.8049, 0.1728], ["O", "2i", 0.2946, 0.4006, 0.0346], ["O", "2i", 0.2957, 0.7992, 0.4228], ["O", "2i", 0.3014, -0.0001, 0.6172], ["O", "2i", 0.3044, 0.191, 0.8107], ["O", "2i", 0.2968, 0.6063, 0.221], ["O", "2i", 0.3515, 0.524, 0.4781], ["O", "2i", 0.3547, 0.3112, 0.2664], ["O", "2i", 0.3603, 0.1189, 0.0639], ["O", "2i", 0.3656, 0.7162, 0.6642], ["O", "2i", 0.3657, 0.9173, 0.8623], ["O", "2i", 0.3647, 0.444, 0.7322], ["O", "2i", 0.3653, 0.0459, 0.3329], ["O", "2i", 0.3711, 0.2434, 0.5314], ["O", "2i", 0.368, 0.6458, 0.9383], ["O", "2i", 0.3736, 0.8437, 0.1349]], "relaxed_in": "r²SCAN+U (U = 1.4 eV on Ti)", "starting_structure": "a calculated one from the Materials Project", "slab": {"atoms": 124, "thickness_A": 14.4, "surface_cell": {"a": 8.44, "b": 12.63, "gamma": 87.3}}}, "ground_state": {"method": "r²SCAN+U", "program": "dft", "energy_above_hull_meV_per_atom": 11, "magnetic_order": "ferromagnetic", "kind_of_order_is_decided_in_this_method": false}, "notes_on_the_results": {"notes": ["The slab, or the cell that it's set against, may not have kept the crystal's state of spins and orbitals. So its figures are unreliable, and none is given as a value.", "The cut breaks 9.4 Ba–O (2.93 to 3.29 Å) and 9.4 Ti–O (1.98 to 2.06 Å) bonds per nm², besides 1.9 Ba–O (3.36 Å) contacts, for the two new faces together.", "The remaining notes are on the crystal's structure and ground state.", "The magnetic order is undecided, since the lowest states are too close to rank with confidence.", "The gap depends on the order: in r²SCAN+U and on the same k-points, another state, with opposed spins and no net moment, has a gap that is 0.08 eV wider."], "on_the_method": {"known_error": "None applies, since it gives no value."}}, "run_times": {"this_property": ["The learned potential PET-OMat, first guess at the structure, which DFT may not use (62 atoms): 13 s on 4 vCPUs (Intel Xeon).", "The learned potential PET-OMat, screening and relaxations of candidate slabs, 8 runs: from 8 s (at most 96 atoms) to 21 min (at most 200 atoms, 12 faces) on 16 vCPUs (AMD EPYC), summing to 39 min.", "r²SCAN+U relaxation in a fixed cell, 7 runs (spin-polarised): from 4.2 min (62 atoms, 48 k-points, 8 steps) to 30 min (124 atoms, 9 k-points, cell with vacuum, 14 steps) on 16 vCPUs, summing to 1.9 h.", "r²SCAN+U relaxation in a fixed cell, 3 runs (186 atoms, 6 k-points, spin-polarised, cell with vacuum): from 12 min (8 steps) to 56 min (13 steps) on 32 vCPUs (Intel Xeon), summing to 1.9 h.", "r²SCAN+U single point, 11 runs (spin-polarised): from 45 s (62 atoms, 42 k-points) to 8.8 min (186 atoms, 12 k-points, cell with vacuum) on 16 vCPUs, summing to 43 min.", "r²SCAN+U single point with band energies, 3 runs (spin-polarised): from 25 s (62 atoms, 12 k-points, bands at 1 k-point) to 37 min (186 atoms, 12 k-points, bands at 17 k-points, cell with vacuum) on 16 vCPUs, summing to 38 min.", "HSE06 single point with band energies (62 atoms, 8 k-points, bands at 2 k-points, spin-polarised): 2.6 min on 32 vCPUs (Intel Xeon).", "HSE06 single point (124 atoms, 4 k-points, spin-polarised, cell with vacuum): 6.4 h on 32 vCPUs (Intel Xeon).", "Together these used 329 vCPU-hours.", "These runs were for 6 cuts of its faces together."]}}